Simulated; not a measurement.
{"formula": "LaTaPt2Sn2", "space_group": "Pmn2_1", "property": "orbital make-up of the electronic states", "method": {"name": "r²SCAN, with Löwdin's projections of the states", "program": "our DFT code", "known_error": "In our tests on 61 crystals, our DFT code and VASP agreed within 0.05 eV on a centre and 1 point on a share nine times in ten, but another choice of orbitals often changes a share by 10 to 60% of itself, and typically moves a centre by 0.1 eV, or by 0.3 for an early metal's d and 0.7 for a metal's p."}, "notes": ["Our DFT code projects the states on free atoms' orbitals, made orthogonal by Löwdin's method, and our own script averages over energy, so counts and shares are approximate.", "A shell's centre is the mean energy of the middle 80% of its filled states, over all its element's atoms, and its marks are the means around their 10% and 90% points. Its count includes its share of the bonds, so a formally empty shell has one too.", "Energies are from the valence-band top, and states are counted down to −12 eV, or −17 for La 5d, Ta 5d, Sn 5s and Sn 5p. A shell may have gaps between its marks, so its centre is a mean and needn't be a level. Weight in a distant band can pull a mark far out, and the centre too.", "The shares of the highest filled and the lowest empty state are means over any states that are degenerate with them. Those within 0.3 eV can differ, since a flatter band nearby can outweigh that state.", "The rest of the states lies in shells that aren't named, such as most elements' outer s, or in no orbital, as between the atoms. Most metals' empty p shells aren't projected on, so their neighbours' counts and shares take in part of that weight.", "The d shell of La is wide enough to take in part of the neighbours' states, so its weight in the filled states can be too high.", "The f shell of La is empty in the free atom, so its count is mixed in from other states, and its weight in the filled states depends much on the projection.", "r²SCAN puts the empty f levels of La too low, so their share of the lowest empty states can be too high.", "These states are calculated without spin–orbit coupling, which would split Pt 5d, Sn 5p and Ta 5d.", "The remaining notes are on the crystal's structure and ground state.", "In an intermetallic compound, boride, carbide or silicide of a transition metal, the gap in r²SCAN can be too wide as well as too narrow."], "structure": {"cell": {"a": 4.542, "b": 9.38, "c": 6.595}, "sites": [["La", "2a", 0, 0.1172, 0], ["Ta", "2a", 0, 0.6151, 0.002], ["Pt", "2a", 0, 0.3974, 0.7363], ["Pt", "2a", 0, 0.8329, 0.7783], ["Sn", "2a", 0, 0.1483, 0.5076], ["Sn", "2a", 0, 0.6197, 0.4832]], "relaxed_in": "r²SCAN", "starting_structure": "a calculated one from the Open Quantum Materials Database"}, "values": {"filled_shells": {"La 5d": {"electrons_per_atom": 2.3, "centre_eV": -2.33, "lower_mark_eV": -6.5, "upper_mark_eV": -0.5}, "La 4f": {"electrons_per_atom": 0.2, "centre_eV": -2.21, "lower_mark_eV": -4.8, "upper_mark_eV": -0.4}, "Ta 5d": {"electrons_per_atom": 3.8, "centre_eV": -2.74, "lower_mark_eV": -5.7, "upper_mark_eV": -0.6}, "Pt 5d": {"electrons_per_atom": 8.8, "centre_eV": -4.04, "lower_mark_eV": -5.1, "upper_mark_eV": -2.5}, "Sn 5s": {"electrons_per_atom": 1.4, "centre_eV": -7.63, "lower_mark_eV": -9.1, "upper_mark_eV": -2.9}, "Sn 5p": {"electrons_per_atom": 2.9, "centre_eV": -2.78, "lower_mark_eV": -5.8, "upper_mark_eV": -0.6}}, "shares_within_0.3_eV_of_the_valence_band_top_percent": {"Sn 5p": 38, "Ta 5d": 21, "La 5d": 18, "Pt 5d": 13, "La 4f": 2, "Sn 5s": 1, "the rest": 7}, "shares_within_0.3_eV_of_the_conduction_band_bottom_percent": {"Ta 5d": 33, "La 5d": 22, "Pt 5d": 19, "Sn 5p": 18, "La 4f": 2, "Sn 5s": 2, "the rest": 5}, "shares_of_the_highest_filled_state_percent": {"Sn 5p": 53, "Pt 5d": 16, "Ta 5d": 12, "La 5d": 8, "La 4f": 3, "the rest": 8}, "shares_of_the_lowest_empty_state_percent": {"La 5d": 28, "Pt 5d": 20, "Ta 5d": 19, "Sn 5p": 17, "Sn 5s": 5, "La 4f": 3, "the rest": 9}}, "ground_state": {"method": "r²SCAN", "program": "our DFT code", "energy_above_hull_meV_per_atom": 44, "magnetic_order": "none"}, "run_times": {"this_property": ["Our DFT code, r²SCAN single point with density of states (12 atoms, 105 k-points, 648-point k-mesh for the density of states): 32 s on 16 vCPUs (AMD EPYC)."]}}